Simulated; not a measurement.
{"material": "monolayer WSi₂N₄ on CuZn(110)", "family": "contacts to monolayer semiconductors", "design": {"channel": "WSi2N4", "contact": "CuZn", "face": null}, "system": "monolayer WSi₂N₄ on CuZn(110)", "channel": "WSi₂N₄", "contact": "CuZn", "contact_structure": "B2", "contact_face": "(110)", "method": "One unstrained sheet on a slab of the contact, relaxed in r²SCAN+rVV10 by our DFT code, with 0.1 eV of Gaussian smearing, from a structure that the learned potential PET-MAD had chosen and relaxed. The free sheet's HSE06 band edges, with spin–orbit shifts from r²SCAN in VASP, are placed by the electrostatic potential at the sheet's innermost atoms. The values are the cells' weighted mean.", "check_against_measurements": {"summary": "Against published spectra of 18 monolayers on clean conductors (such as those of Bruix et al.), hole barriers were 0.20 eV off (root mean square, and 0.64 at worst), and the change from one channel to another 0.13 eV off, while three monolayer transistors' electron barriers (Xing et al. and Liu et al.) were 0.16 to 0.63 eV under the calculated ones. The change from one contact to another is much less sure: in those spectra it was 0.23 eV off, no better than predicting no change (0.20), and in devices, mostly of thicker flakes that were calculated as one sheet, it was 0.34 eV off against 0.42, a gain that rests on one laboratory's series, with only 5 of 14 large calculated changes measured at half their size or more. One more measured contact gave no result, as its relaxation didn't settle. A later comparison, with one spectrum each of MoSSe, WSSe, PtTe₂, phosphorene, arsenene and PbI₂ (such as that of Sakano et al.), was worse: their hole barriers were 0.38 eV off (0.73 for phosphorene), and a change of channel 0.41 eV, against 0.73 for predicting none. Beyond those, only the dichalcogenides of Mo and W, PtSe₂, InSe and GaSe were compared. The other properties, the metallic compounds and most of the other contacts weren't.", "properties": {"electron barrier": {"bar": "missed, with an error of 0.23 eV in a change of contact in spectra, against 0.20 for predicting no change, though it met the bar in devices and, over all the spectra, for a change of channel", "least_change_taken_as_resolved": "0.45 eV"}, "hole barrier": {"bar": "missed, with an error of 0.23 eV in a change of contact in spectra, against 0.20 for predicting no change, though it met the bar in devices and, over all the spectra, for a change of channel", "least_change_taken_as_resolved": "0.45 eV"}}, "failed": {"a barrier's change between two contacts, against spectra": "an error in a change of 0.23 eV, against a bar of 0.40 and 0.20 for predicting no change, though it beat that against devices"}}, "limits": "This is an ideal, clean and static contact to an undoped sheet, unlike a metal that is evaporated straight onto one. The free sheet's edges are moved rigidly, which leaves out the contact's screening of the gap and the mixing of their states. Barriers read from transistors can be far lower. Only pure Fe, Co and Ni have spin, and no charge density wave is looked for, though a contact's free top layer can relax into one. The sheet can shift one thin slab's work function by up to about 0.3 eV.", "definitions": "The electron barrier is the sheet's conduction edge less the Fermi level, and the hole barrier the Fermi level less its valence edge. The spacing is between the two facing planes of atoms. The work of separation parts the two without letting either relax.", "free_sheet": {"structure": "MoSi₂N₄ type (α₁)", "lattice_A": [2.892, 2.892], "ionisation_energy_eV": 5.548, "electron_affinity_eV": 2.854}, "values": {"electron_barrier_eV": 1.472, "hole_barrier_eV": 1.222, "work_function_of_slab_underside_eV": 4.859, "vacuum_level_change_on_adding_sheet_eV": -0.528, "rigid_work_of_separation_J_per_m2": 0.348, "spacing_between_outer_planes_A": 3.42}, "cells": [{"contact_thickness": "5 planes", "contact_strains": [0.0158, -0.0048], "area_A2": 72.42, "weight": 0.5, "values": {"electron_barrier_eV": 1.479, "hole_barrier_eV": 1.215, "work_function_of_slab_underside_eV": 4.862, "vacuum_level_change_on_adding_sheet_eV": -0.527, "rigid_work_of_separation_J_per_m2": 0.349, "spacing_between_outer_planes_A": 3.417}, "largest_force_eV_per_A": 0.028, "structure_from_learned_potential": {"cell_A": [[0.0, 5.009, 0.0], [-14.459, 0.0, 0.0], [0.0, 0.0, 32.292]], "symbols": ["W", "N", "Si", "N", "N", "Si", "N", "W", "N", "Si", "N", "N", "Si", "N", "W", "N", "Si", "N", "N", "Si", "N", "W", "N", "Si", "N", "N", "Si", "N", "W", "N", "Si", "N", "N", "Si", "N", "W", "N", "Si", "N", "N", "Si", "N", "W", "N", "Si", "N", "N", "Si", "N", "W", "N", "Si", "N", "N", "Si", "N", "W", "N", "Si", "N", "N", "Si", "N", "W", "N", "Si", "N", "N", "Si", "N", "Zn", "Zn", "Zn", "Zn", "Zn", "Zn", "Cu", "Cu", "Cu", "Cu", "Cu", "Cu", "Zn", "Zn", "Zn", "Zn", "Zn", "Zn", "Cu", "Cu", "Cu", "Cu", "Cu", "Cu", "Zn", "Zn", "Zn", "Zn", "Zn", "Zn", "Cu", "Cu", "Cu", "Cu", "Cu", "Cu", "Zn", "Zn", "Zn", "Zn", "Zn", "Zn", "Cu", "Cu", "Cu", "Cu", "Cu", "Cu", "Zn", "Zn", "Zn", "Zn", "Zn", "Zn", "Cu", "Cu", "Cu", "Cu", "Cu", "Cu"], "positions_A": [[-16.874, 2.873, 21.787], [-16.876, 4.542, 23.057], [-16.876, 4.54, 24.784], [-15.43, 3.706, 25.292], [-16.874, 4.544, 20.516], [-16.871, 4.542, 18.798], [-15.426, 3.706, 18.297], [-18.32, 5.377, 21.786], [-18.322, 7.047, 23.055], [-18.322, 7.044, 24.782], [-16.876, 6.21, 25.291], [-18.318, 7.046, 20.514], [-18.314, 7.046, 18.799], [-16.872, 6.209, 18.28], [-13.983, 2.872, 21.789], [-13.983, 4.542, 23.058], [-13.984, 4.54, 24.785], [-12.536, 3.706, 25.291], [-13.981, 4.541, 20.519], [-13.979, 4.539, 18.802], [-12.535, 3.706, 18.289], [-15.428, 5.377, 21.789], [-15.43, 7.046, 23.058], [-15.43, 7.045, 24.785], [-13.983, 6.21, 25.292], [-15.429, 7.045, 20.514], [-15.426, 7.043, 18.794], [-13.98, 6.208, 18.294], [-11.09, 2.872, 21.786], [-11.091, 4.542, 23.055], [-11.092, 4.54, 24.782], [-9.645, 3.705, 25.288], [-11.088, 4.542, 20.51], [-11.09, 4.541, 18.79], [-9.642, 3.703, 18.274], [-12.535, 5.376, 21.787], [-12.537, 7.046, 23.057], [-12.538, 7.044, 24.784], [-11.091, 6.21, 25.289], [-12.538, 7.047, 20.517], [-12.536, 7.047, 18.802], [-11.093, 6.213, 18.288], [-8.198, 2.871, 21.784], [-8.199, 4.541, 23.052], [-8.2, 4.539, 24.779], [-6.754, 3.705, 25.287], [-8.202, 4.539, 20.513], [-8.197, 4.54, 18.798], [-6.752, 3.71, 18.29], [-9.645, 5.377, 21.784], [-9.645, 7.046, 23.053], [-9.646, 7.044, 24.78], [-8.199, 6.209, 25.287], [-9.646, 7.048, 20.511], [-9.643, 7.042, 18.793], [-8.196, 6.208, 18.293], [-5.306, 2.873, 21.783], [-5.309, 4.542, 23.053], [-5.308, 4.539, 24.78], [-3.863, 3.706, 25.29], [-5.305, 4.544, 20.509], [-5.303, 4.542, 18.789], [-3.856, 3.705, 18.29], [-6.753, 5.377, 21.782], [-6.753, 7.046, 23.052], [-6.754, 7.044, 24.779], [-5.308, 6.209, 25.288], [-6.75, 7.047, 20.51], [-6.751, 7.048, 18.79], [-5.301, 6.216, 18.28], [-2.397, 3.366, 15.35], [-0.018, 0.014, 15.351], [-4.856, 1.639, 15.398], [-9.649, 3.392, 15.433], [-7.221, 0.001, 15.354], [-12.034, 1.643, 15.355], [-2.428, 0.87, 15.306], [0.008, 2.511, 15.246], [-4.802, 4.146, 15.25], [-9.623, 0.881, 15.238], [-7.248, 2.512, 15.243], [-12.084, 4.142, 15.285], [-3.615, 0.0, 13.249], [-1.205, 1.67, 13.249], [-6.025, 3.339, 13.249], [-10.844, 0.0, 13.249], [-8.435, 1.67, 13.249], [-13.254, 3.339, 13.249], [-3.615, 2.504, 13.242], [-1.205, 4.174, 13.242], [-6.025, 0.835, 13.242], [-10.844, 2.504, 13.242], [-8.435, 4.174, 13.242], [-13.254, 0.835, 13.242], [-4.82, 1.67, 11.181], [-2.41, 3.339, 11.181], [-7.23, 0.0, 11.181], [-12.049, 1.67, 11.181], [-9.64, 3.339, 11.181], [0.0, 5.009, 11.181], [-4.82, 4.174, 11.219], [-2.41, 0.835, 11.219], [-7.23, 2.504, 11.219], [-12.049, 4.174, 11.219], [-9.64, 0.835, 11.219], [0.0, 2.504, 11.219], [-6.025, 3.339, 9.174], [-3.615, 0.0, 9.174], [-8.435, 1.67, 9.174], [-13.254, 3.339, 9.174], [-10.844, 0.0, 9.174], [-1.205, 1.67, 9.174], [-6.025, 0.835, 9.124], [-3.615, 2.504, 9.124], [-8.435, 4.174, 9.124], [-13.254, 0.835, 9.124], [-10.844, 2.504, 9.124], [-1.205, 4.174, 9.124], [-7.23, 0.0, 7.0], [-4.82, 1.67, 7.0], [-9.64, 3.339, 7.0], [0.0, 0.0, 7.0], [-12.049, 1.67, 7.0], [-2.41, 3.339, 7.0], [-7.23, 2.504, 7.154], [-4.82, 4.174, 7.154], [-9.64, 0.835, 7.154], [0.0, 2.504, 7.154], [-12.049, 4.174, 7.154], [-2.41, 0.835, 7.154]]}, "structure_after_dft": {"cell_A": [[0.0, 5.009, 0.0], [-14.459, 0.0, 0.0], [0.0, 0.0, 32.292]], "symbols": ["W", "N", "Si", "N", "N", "Si", "N", "W", "N", "Si", "N", "N", "Si", "N", "W", "N", "Si", "N", "N", "Si", "N", "W", "N", "Si", "N", "N", "Si", "N", "W", "N", "Si", "N", "N", "Si", "N", "W", "N", "Si", "N", "N", "Si", "N", "W", "N", "Si", "N", "N", "Si", "N", "W", "N", "Si", "N", "N", "Si", "N", "W", "N", "Si", "N", "N", "Si", "N", "W", "N", "Si", "N", "N", "Si", "N", "Zn", "Zn", "Zn", "Zn", "Zn", "Zn", "Cu", "Cu", "Cu", "Cu", "Cu", "Cu", "Zn", "Zn", "Zn", "Zn", "Zn", "Zn", "Cu", "Cu", "Cu", "Cu", "Cu", "Cu", "Zn", "Zn", "Zn", "Zn", "Zn", "Zn", "Cu", "Cu", "Cu", "Cu", "Cu", "Cu", "Zn", "Zn", "Zn", "Zn", "Zn", "Zn", "Cu", "Cu", "Cu", "Cu", "Cu", "Cu", "Zn", "Zn", "Zn", "Zn", "Zn", "Zn", "Cu", "Cu", "Cu", "Cu", "Cu", "Cu"], "positions_A": [[-16.88, 2.87, 21.952], [-16.88, 4.539, 23.203], [-16.88, 4.539, 24.938], [-15.434, 3.704, 25.431], [-16.88, 4.54, 20.702], [-16.88, 4.54, 18.968], [-15.434, 3.704, 18.479], [-18.326, 5.374, 21.952], [-18.326, 7.044, 23.203], [-18.326, 7.044, 24.937], [-16.88, 6.209, 25.431], [-18.325, 7.044, 20.702], [-18.325, 7.044, 18.968], [-16.88, 6.208, 18.477], [-13.988, 2.869, 21.953], [-13.988, 4.539, 23.204], [-13.988, 4.539, 24.938], [-12.542, 3.704, 25.431], [-13.988, 4.539, 20.703], [-13.988, 4.538, 18.969], [-12.542, 3.704, 18.479], [-15.434, 5.374, 21.953], [-15.434, 7.044, 23.204], [-15.434, 7.044, 24.938], [-13.988, 6.209, 25.431], [-15.434, 7.044, 20.701], [-15.434, 7.043, 18.966], [-13.988, 6.208, 18.479], [-11.096, 2.87, 21.952], [-11.096, 4.539, 23.203], [-11.096, 4.539, 24.938], [-9.65, 3.704, 25.431], [-11.095, 4.539, 20.7], [-11.097, 4.539, 18.965], [-9.65, 3.703, 18.474], [-12.542, 5.374, 21.952], [-12.542, 7.043, 23.203], [-12.542, 7.044, 24.938], [-11.096, 6.209, 25.431], [-12.542, 7.044, 20.702], [-12.543, 7.044, 18.969], [-11.097, 6.21, 18.477], [-8.204, 2.869, 21.952], [-8.204, 4.539, 23.203], [-8.204, 4.539, 24.937], [-6.759, 3.704, 25.43], [-8.205, 4.539, 20.702], [-8.204, 4.539, 18.968], [-6.759, 3.705, 18.478], [-9.65, 5.374, 21.952], [-9.65, 7.044, 23.203], [-9.65, 7.044, 24.937], [-8.204, 6.209, 25.431], [-9.65, 7.044, 20.701], [-9.65, 7.042, 18.967], [-8.204, 6.208, 18.48], [-5.312, 2.87, 21.952], [-5.313, 4.539, 23.203], [-5.313, 4.539, 24.937], [-3.867, 3.704, 25.431], [-5.312, 4.54, 20.7], [-5.312, 4.539, 18.966], [-3.866, 3.704, 18.478], [-6.758, 5.374, 21.952], [-6.758, 7.044, 23.203], [-6.759, 7.044, 24.937], [-5.313, 6.209, 25.431], [-6.758, 7.044, 20.701], [-6.758, 7.044, 18.966], [-5.311, 6.21, 18.475], [-2.404, 3.348, 15.12], [-0.004, 0.006, 15.119], [-4.831, 1.656, 15.131], [-9.643, 3.351, 15.142], [-7.224, -0.0, 15.119], [-12.041, 1.659, 15.12], [-2.412, 0.848, 15.01], [0.006, 2.507, 14.991], [-4.814, 4.161, 14.991], [-9.631, 0.843, 14.99], [-7.236, 2.507, 14.99], [-12.06, 4.163, 14.998], [-3.615, 0.0, 12.998], [-1.205, 1.67, 12.998], [-6.025, 3.339, 12.998], [-10.844, 0.0, 12.998], [-8.435, 1.67, 12.998], [-13.254, 3.339, 12.998], [-3.615, 2.504, 13.009], [-1.205, 4.174, 13.009], [-6.025, 0.835, 13.009], [-10.844, 2.504, 13.009], [-8.435, 4.174, 13.009], [-13.254, 0.835, 13.009], [-4.82, 1.67, 10.954], [-2.41, 3.339, 10.954], [-7.23, 0.0, 10.954], [-12.049, 1.67, 10.954], [-9.64, 3.339, 10.954], [0.0, 5.009, 10.954], [-4.82, 4.174, 10.967], [-2.41, 0.835, 10.967], [-7.23, 2.504, 10.967], [-12.049, 4.174, 10.967], [-9.64, 0.835, 10.967], [0.0, 2.504, 10.967], [-6.025, 3.339, 8.933], [-3.615, 0.0, 8.933], [-8.435, 1.67, 8.933], [-13.254, 3.339, 8.933], [-10.844, 0.0, 8.933], [-1.205, 1.67, 8.933], [-6.025, 0.835, 8.896], [-3.615, 2.504, 8.896], [-8.435, 4.174, 8.896], [-13.254, 0.835, 8.896], [-10.844, 2.504, 8.896], [-1.205, 4.174, 8.896], [-7.23, 0.0, 6.78], [-4.82, 1.67, 6.78], [-9.64, 3.339, 6.78], [0.0, 0.0, 6.78], [-12.049, 1.67, 6.78], [-2.41, 3.339, 6.78], [-7.23, 2.504, 6.939], [-4.82, 4.174, 6.939], [-9.64, 0.835, 6.939], [0.0, 2.504, 6.939], [-12.049, 4.174, 6.939], [-2.41, 0.835, 6.939]]}}, {"contact_thickness": "6 planes", "contact_strains": [0.0158, -0.0048], "area_A2": 72.42, "weight": 0.5, "values": {"electron_barrier_eV": 1.465, "hole_barrier_eV": 1.229, "work_function_of_slab_underside_eV": 4.856, "vacuum_level_change_on_adding_sheet_eV": -0.529, "rigid_work_of_separation_J_per_m2": 0.347, "spacing_between_outer_planes_A": 3.423}, "largest_force_eV_per_A": 0.012, "structure_from_learned_potential": {"cell_A": [[0.0, 5.009, 0.0], [-14.459, 0.0, 0.0], [0.0, 0.0, 34.474]], "symbols": ["W", "N", "Si", "N", "N", "Si", "N", "W", "N", "Si", "N", "N", "Si", "N", "W", "N", "Si", "N", "N", "Si", "N", "W", "N", "Si", "N", "N", "Si", "N", "W", "N", "Si", "N", "N", "Si", "N", "W", "N", "Si", "N", "N", "Si", "N", "W", "N", "Si", "N", "N", "Si", "N", "W", "N", "Si", "N", "N", "Si", "N", "W", "N", "Si", "N", "N", "Si", "N", "W", "N", "Si", "N", "N", "Si", "N", "Zn", "Zn", "Zn", "Zn", "Zn", "Zn", "Cu", "Cu", "Cu", "Cu", "Cu", "Cu", "Zn", "Zn", "Zn", "Zn", "Zn", "Zn", "Cu", "Cu", "Cu", "Cu", "Cu", "Cu", "Zn", "Zn", "Zn", "Zn", "Zn", "Zn", "Cu", "Cu", "Cu", "Cu", "Cu", "Cu", "Zn", "Zn", "Zn", "Zn", "Zn", "Zn", "Cu", "Cu", "Cu", "Cu", "Cu", "Cu", "Zn", "Zn", "Zn", "Zn", "Zn", "Zn", "Cu", "Cu", "Cu", "Cu", "Cu", "Cu", "Zn", "Zn", "Zn", "Zn", "Zn", "Zn", "Cu", "Cu", "Cu", "Cu", "Cu", "Cu"], "positions_A": [[-11.607, 4.081, 23.97], [-11.606, 5.75, 25.239], [-11.608, 5.749, 26.966], [-10.16, 4.914, 27.471], [-11.607, 5.75, 22.697], [-11.605, 5.744, 20.981], [-10.161, 4.91, 20.473], [-13.052, 6.586, 23.972], [-13.053, 8.255, 25.24], [-13.054, 8.254, 26.967], [-11.607, 7.419, 27.473], [-13.051, 8.255, 22.696], [-13.053, 8.253, 20.976], [-11.607, 7.413, 20.466], [-8.714, 4.081, 23.963], [-8.714, 5.75, 25.233], [-8.716, 5.748, 26.96], [-7.27, 4.913, 27.467], [-8.712, 5.749, 22.688], [-8.716, 5.75, 20.969], [-7.266, 4.918, 20.439], [-10.16, 6.584, 23.967], [-10.16, 8.254, 25.236], [-10.161, 8.253, 26.963], [-8.715, 7.418, 27.468], [-10.165, 8.252, 22.698], [-10.162, 8.252, 20.985], [-8.718, 7.422, 20.468], [-5.823, 4.082, 23.962], [-5.825, 5.751, 25.231], [-5.825, 5.748, 26.959], [-4.379, 4.914, 27.468], [-5.826, 5.749, 22.689], [-5.817, 5.751, 20.975], [-4.373, 4.919, 20.467], [-7.269, 6.587, 23.961], [-7.27, 8.255, 25.231], [-7.27, 8.252, 26.959], [-5.824, 7.418, 27.467], [-7.268, 8.259, 22.684], [-7.267, 8.253, 20.964], [-5.816, 7.419, 20.466], [-2.931, 4.083, 23.966], [-2.934, 5.752, 25.236], [-2.933, 5.749, 26.963], [-1.488, 4.915, 27.473], [-2.929, 5.754, 22.691], [-2.925, 5.753, 20.97], [-1.478, 4.916, 20.472], [-4.377, 6.586, 23.963], [-4.379, 8.255, 25.233], [-4.379, 8.253, 26.961], [-2.934, 7.419, 27.471], [-4.375, 8.256, 22.692], [-4.372, 8.259, 20.974], [-2.924, 7.427, 20.465], [-0.038, 4.082, 23.971], [-0.04, 5.752, 25.241], [-0.041, 5.749, 26.967], [1.406, 4.915, 27.474], [-0.038, 5.752, 22.702], [-0.036, 5.753, 20.987], [1.405, 4.915, 20.473], [-1.485, 6.587, 23.97], [-1.487, 8.256, 25.239], [-1.487, 8.254, 26.966], [-0.041, 7.42, 27.474], [-1.483, 8.256, 22.698], [-1.478, 8.257, 20.983], [-0.037, 7.419, 20.469], [-2.423, 3.323, 17.587], [-0.006, -0.011, 17.573], [-4.831, 1.687, 17.588], [-9.631, 3.338, 17.568], [-7.235, 0.0, 17.67], [-12.037, 1.702, 17.605], [-2.417, 0.824, 17.287], [-0.004, 2.492, 17.353], [-4.82, 4.193, 17.3], [-9.64, 0.828, 17.294], [-7.228, 2.507, 17.282], [-12.054, 4.199, 17.286], [-3.615, 0.0, 15.267], [-1.205, 1.67, 15.267], [-6.025, 3.339, 15.267], [-10.844, 0.0, 15.267], [-8.435, 1.67, 15.267], [-13.254, 3.339, 15.267], [-3.615, 2.504, 15.503], [-1.205, 4.174, 15.503], [-6.025, 0.835, 15.503], [-10.844, 2.504, 15.503], [-8.435, 4.174, 15.503], [-13.254, 0.835, 15.503], [-4.82, 1.67, 13.417], [-2.41, 3.339, 13.417], [-7.23, 0.0, 13.417], [-12.049, 1.67, 13.417], [-9.64, 3.339, 13.417], [0.0, 5.009, 13.417], [-4.82, 4.174, 13.202], [-2.41, 0.835, 13.202], [-7.23, 2.504, 13.202], [-12.049, 4.174, 13.202], [-9.64, 0.835, 13.202], [0.0, 2.504, 13.202], [-6.025, 3.339, 11.16], [-3.615, 0.0, 11.16], [-8.435, 1.67, 11.16], [-13.254, 3.339, 11.16], [-10.844, 0.0, 11.16], [-1.205, 1.67, 11.16], [-6.025, 0.835, 11.363], [-3.615, 2.504, 11.363], [-8.435, 4.174, 11.363], [-13.254, 0.835, 11.363], [-10.844, 2.504, 11.363], [-1.205, 4.174, 11.363], [-7.23, 0.0, 9.285], [-4.82, 1.67, 9.285], [-9.64, 3.339, 9.285], [0.0, 0.0, 9.285], [-12.049, 1.67, 9.285], [-2.41, 3.339, 9.285], [-7.23, 2.504, 9.101], [-4.82, 4.174, 9.101], [-9.64, 0.835, 9.101], [0.0, 2.504, 9.101], [-12.049, 4.174, 9.101], [-2.41, 0.835, 9.101], [-8.435, 1.67, 7.0], [-6.025, 3.339, 7.0], [-10.844, 0.0, 7.0], [-1.205, 1.67, 7.0], [-13.254, 3.339, 7.0], [-3.615, 5.009, 7.0], [-8.435, 4.174, 7.245], [-6.025, 0.835, 7.245], [-10.844, 2.504, 7.245], [-1.205, 4.174, 7.245], [-13.254, 0.835, 7.245], [-3.615, 2.504, 7.245]]}, "structure_after_dft": {"cell_A": [[0.0, 5.009, 0.0], [-14.459, 0.0, 0.0], [0.0, 0.0, 34.474]], "symbols": ["W", "N", "Si", "N", "N", "Si", "N", "W", "N", "Si", "N", "N", "Si", "N", "W", "N", "Si", "N", "N", "Si", "N", "W", "N", "Si", "N", "N", "Si", "N", "W", "N", "Si", "N", "N", "Si", "N", "W", "N", "Si", "N", "N", "Si", "N", "W", "N", "Si", "N", "N", "Si", "N", "W", "N", "Si", "N", "N", "Si", "N", "W", "N", "Si", "N", "N", "Si", "N", "W", "N", "Si", "N", "N", "Si", "N", "Zn", "Zn", "Zn", "Zn", "Zn", "Zn", "Cu", "Cu", "Cu", "Cu", "Cu", "Cu", "Zn", "Zn", "Zn", "Zn", "Zn", "Zn", "Cu", "Cu", "Cu", "Cu", "Cu", "Cu", "Zn", "Zn", "Zn", "Zn", "Zn", "Zn", "Cu", "Cu", "Cu", "Cu", "Cu", "Cu", "Zn", "Zn", "Zn", "Zn", "Zn", "Zn", "Cu", "Cu", "Cu", "Cu", "Cu", "Cu", "Zn", "Zn", "Zn", "Zn", "Zn", "Zn", "Cu", "Cu", "Cu", "Cu", "Cu", "Cu", "Zn", "Zn", "Zn", "Zn", "Zn", "Zn", "Cu", "Cu", "Cu", "Cu", "Cu", "Cu"], "positions_A": [[-11.602, 4.084, 24.119], [-11.601, 5.754, 25.369], [-11.601, 5.754, 27.103], [-10.155, 4.919, 27.596], [-11.602, 5.754, 22.868], [-11.602, 5.752, 21.135], [-10.156, 4.918, 20.646], [-13.047, 6.589, 24.119], [-13.047, 8.258, 25.37], [-13.047, 8.258, 27.103], [-11.601, 7.423, 27.597], [-13.047, 8.258, 22.868], [-13.048, 8.258, 21.133], [-11.603, 7.421, 20.643], [-8.71, 4.084, 24.117], [-8.709, 5.754, 25.368], [-8.709, 5.754, 27.102], [-7.264, 4.919, 27.595], [-8.709, 5.754, 22.866], [-8.711, 5.754, 21.132], [-7.264, 4.92, 20.638], [-10.155, 6.588, 24.118], [-10.155, 8.258, 25.369], [-10.155, 8.258, 27.102], [-8.709, 7.423, 27.596], [-10.157, 8.258, 22.868], [-10.157, 8.258, 21.136], [-8.711, 7.424, 20.644], [-5.818, 4.084, 24.117], [-5.818, 5.754, 25.368], [-5.818, 5.754, 27.102], [-4.372, 4.919, 27.596], [-5.818, 5.753, 22.867], [-5.817, 5.754, 21.134], [-4.372, 4.919, 20.645], [-7.264, 6.589, 24.117], [-7.264, 8.258, 25.368], [-7.264, 8.258, 27.102], [-5.818, 7.423, 27.596], [-7.264, 8.259, 22.865], [-7.264, 8.258, 21.131], [-5.817, 7.422, 20.644], [-2.926, 4.084, 24.118], [-2.926, 5.754, 25.369], [-2.926, 5.754, 27.103], [-1.48, 4.919, 27.597], [-2.926, 5.754, 22.867], [-2.926, 5.754, 21.132], [-1.479, 4.919, 20.646], [-4.372, 6.589, 24.118], [-4.372, 8.258, 25.368], [-4.372, 8.258, 27.102], [-2.926, 7.423, 27.596], [-4.372, 8.258, 22.867], [-4.372, 8.259, 21.134], [-2.925, 7.425, 20.644], [-0.034, 4.084, 24.119], [-0.034, 5.754, 25.37], [-0.034, 5.754, 27.103], [1.412, 4.919, 27.597], [-0.034, 5.754, 22.869], [-0.034, 5.754, 21.136], [1.411, 4.918, 20.645], [-1.48, 6.589, 24.119], [-1.48, 8.258, 25.369], [-1.48, 8.258, 27.103], [-0.034, 7.424, 27.597], [-1.48, 8.258, 22.869], [-1.479, 8.258, 21.136], [-0.034, 7.423, 20.645], [-2.415, 3.329, 17.306], [0.003, -0.008, 17.302], [-4.819, 1.676, 17.303], [-9.634, 3.333, 17.299], [-7.232, -0.005, 17.325], [-12.048, 1.687, 17.311], [-2.407, 0.826, 17.13], [-0.005, 2.497, 17.144], [-4.818, 4.182, 17.137], [-9.644, 0.827, 17.134], [-7.227, 2.5, 17.131], [-12.043, 4.189, 17.132], [-3.615, 0.0, 15.133], [-1.205, 1.67, 15.133], [-6.025, 3.339, 15.133], [-10.844, 0.0, 15.133], [-8.435, 1.67, 15.133], [-13.254, 3.339, 15.133], [-3.615, 2.504, 15.213], [-1.205, 4.174, 15.213], [-6.025, 0.835, 15.213], [-10.844, 2.504, 15.213], [-8.435, 4.174, 15.213], [-13.254, 0.835, 15.213], [-4.82, 1.67, 13.163], [-2.41, 3.339, 13.163], [-7.23, 0.0, 13.163], [-12.049, 1.67, 13.163], [-9.64, 3.339, 13.163], [0.0, 5.009, 13.163], [-4.82, 4.174, 13.082], [-2.41, 0.835, 13.082], [-7.23, 2.504, 13.082], [-12.049, 4.174, 13.082], [-9.64, 0.835, 13.082], [0.0, 2.504, 13.082], [-6.025, 3.339, 11.033], [-3.615, 0.0, 11.033], [-8.435, 1.67, 11.033], [-13.254, 3.339, 11.033], [-10.844, 0.0, 11.033], [-1.205, 1.67, 11.033], [-6.025, 0.835, 11.118], [-3.615, 2.504, 11.118], [-8.435, 4.174, 11.118], [-13.254, 0.835, 11.118], [-10.844, 2.504, 11.118], [-1.205, 4.174, 11.118], [-7.23, 0.0, 9.069], [-4.82, 1.67, 9.069], [-9.64, 3.339, 9.069], [0.0, 0.0, 9.069], [-12.049, 1.67, 9.069], [-2.41, 3.339, 9.069], [-7.23, 2.504, 8.978], [-4.82, 4.174, 8.978], [-9.64, 0.835, 8.978], [0.0, 2.504, 8.978], [-12.049, 4.174, 8.978], [-2.41, 0.835, 8.978], [-8.435, 1.67, 6.88], [-6.025, 3.339, 6.88], [-10.844, 0.0, 6.88], [-1.205, 1.67, 6.88], [-13.254, 3.339, 6.88], [-3.615, 5.009, 6.88], [-8.435, 4.174, 7.07], [-6.025, 0.835, 7.07], [-10.844, 2.504, 7.07], [-1.205, 4.174, 7.07], [-13.254, 0.835, 7.07], [-3.615, 2.504, 7.07]]}}], "run_times": ["starting structure from the learned potential PET-MAD, 2 runs (130 to 142 atoms): 153 to 197 s each on 16 vCPUs (AMD EPYC).", "r²SCAN+rVV10 relaxation in our DFT code, 2 runs (130 to 142 atoms): 1,240 to 2,155 s each on 60 vCPUs (Intel Xeon).", "r²SCAN+rVV10 single point in our DFT code, 2 runs (130 to 142 atoms): 397 to 539 s each on 60 vCPUs (AMD EPYC).", "r²SCAN+rVV10 single points on the whole and its two parts in our DFT code, 2 runs (130 to 142 atoms): 221 to 287 s each on 60 vCPUs (Intel Xeon)."]}